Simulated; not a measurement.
{"formula": "BaYAuTe3", "space_group": "Pnma", "property": "refractive index and optical absorption", "method": {"name": "r²SCAN+rVV10 by independent particles, moved to HSE06's gap, without excitons, local fields, phonons or spin–orbit coupling", "program": "dft", "known_error": "In our tests on 54 crystals with direct gaps over 1.2 eV, it missed the refractive index measured below the gap by 3% on average, while Abbe numbers were about a quarter too high, and absorption near the edge was often only half the measured."}, "notes": ["If p, d or f levels of Au and Te form a band edge, spin–orbit coupling mixes them, which can brighten a weak or forbidden transition, though not one that parity forbids, and can shrink the spread between polarisations.", "The onsets share the error of HSE06's gap. In our tests on 150 semiconductors to which it gave 1 to 4 eV, HSE06 missed the measured gap by 0.3 eV on average, and was up to about 1 eV too narrow in ionic ones.", "The remaining notes are on the crystal's structure and ground state.", "Without spin–orbit coupling, a narrow gap in r²SCAN+rVV10 of a compound of Sb, Te, Hg or Tl can be too wide as well as too narrow.", "With spin–orbit coupling a gap in r²SCAN+rVV10 is usually too narrow, so it needn't be nearer the real one than the gap without."], "caution": "Some of these results are doubtful; see the notes after them.", "structure": {"cell": {"a": 11.465, "b": 4.448, "c": 14.9}, "sites": [["Ba", "4c", 0.234, 0.25, 0.0078], ["Y", "4c", 0.4791, 0.25, 0.2468], ["Au", "4c", 0.248, 0.25, 0.7155], ["Te", "4c", 0.061, 0.25, 0.604], ["Te", "4c", 0.2324, 0.25, 0.329], ["Te", "4c", 0.4577, 0.25, 0.6156]], "relaxed_in": "r²SCAN+rVV10", "starting_structure": "a calculated one from the Open Quantum Materials Database"}, "values": {"refractive_index_at_long_wavelengths": 2.98, "electronic_permittivity": 8.88, "refractive_index_at_589_nm": 3.49, "refractive_index_at_589_nm_by_polarisation": {"along a": 3.56, "along b": 3.46, "along c": 3.47}, "birefringence_at_long_wavelengths": 0.081, "birefringence_at_589_nm": 0.106, "abbe_number": null, "onset_of_direct_absorption_at_1_per_μm_eV": 1.82, "onset_above_band_gap_eV": 0.64, "onset_of_direct_absorption_at_10_per_μm_eV": 2.63, "direct_absorption_at_589_nm_per_μm": 4.1, "efficiency_of_an_ideal_solar_cell_0.5_μm_thick_by_direct_absorption_percent": 19.3}, "ground_state": {"method": "r²SCAN+rVV10", "program": "dft", "energy_above_hull_meV_per_atom": 0, "magnetic_order": "none"}, "notes_on_the_results": {"notes": ["Every transition is moved up by 0.32 eV, which makes the least direct gap 1.18 eV, as in HSE06. That is also its band gap.", "The transition across r²SCAN+rVV10's least direct gap, at Γ, is forbidden or nearly so: its Kane energy 2|p|²/m is under 0.01 eV. The first transition at that point whose mean Kane energy is 1 eV or more lies 0.69 eV higher.", "Direct absorption that is under 1 per μm, but can still matter in a thick piece, begins at the least direct gap of 1.18 eV.", "Some polarisation reaches 1 per μm at 1.45 eV, and at 2.09 eV all of them do, a spread of 0.64 eV. By axis, it is first reached at 2.09 eV along a, 1.45 eV along b and 1.85 eV along c. In between, the strongest absorption falls back to 1.5 per μm, at 1.64 eV.", "Up to 8 eV, the mean ε₂, smoothed by 0.1 eV, has a peak of 16 at 3.3 eV.", "Light of 589 nm lies above the direct gap, so the index there is the real part of a complex one, which we haven't tested and which can change fast with the wavelength. The mean index rises by 0.2889 from 656 to 486 nm, for an Abbe number of 8.6, which doesn't count, since the crystal absorbs at or near those wavelengths.", "Sunlight (AM1.5G) offers 40.9 mA/cm² above the band gap of 1.18 eV, of which a film 500 nm thick on a mirror, with no reflection at its front, absorbs 24.0. With only the radiative loss of a perfect absorber with that gap, a film's efficiency would be 19.3%.", "Spin–orbit coupling, which is left out, narrows the least direct gap by 0.20 eV, and may move the onsets by as much. The absorption at 589 nm could then be much stronger.", "The remaining notes are on the crystal's structure and ground state.", "The ground state's band edges weren't searched for again with spin–orbit coupling, so its gap with that may be too wide."]}, "run_times": {"this_property": ["HSE06 single point with band energies (24 atoms, 12 k-points, bands at 2 k-points): 72 s on 32 vCPUs (Intel Xeon).", "r²SCAN+rVV10 single point with independent-particle optics (24 atoms, 48 k-points, 348 bands, k·p interpolation between the k-points): 3.3 min on 16 vCPUs (Intel Xeon).", "r²SCAN+rVV10 single point with independent-particle optics (24 atoms, 48 k-points, 1 k-point for the optics, 79 empty bands): 66 s on 16 vCPUs (Intel Xeon).", "Together these used 1.8 vCPU-hours."]}}